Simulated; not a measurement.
{"formula": "YCuSeS", "space_group": "P3m1", "property": "Pockels effect", "method": {"name": "r²SCAN perturbation theory for χ⁽²⁾, the Raman tensors, the Born charges and the vibrations at Γ, in a clamped cell at 0 K and at low optical frequency", "program": "The DFT code, with our own scripts for combining those by Veithen, Gonze and Ghosez's formula", "known_error": "In our tests on three crystals whose gaps in r²SCAN are under 1.5 eV, CdSe's r was 0.9 times the measured one, GaAs's 1.4 times, and CuCl's had the wrong sign."}, "notes": ["r is in Voigt's notation, with x along a and z along c. Symmetry gives the entries that aren't listed, and all change sign in the inverted crystal.", "Each largest value is over all polarisations of the light and directions of the field. The field's sense, which isn't given, is the one that makes r positive, and its parts' signs follow that.", "A field E changes the refractive index n by −n³rE/2.", "Copper's filled 3d levels lie too high in r²SCAN, which often makes the gap far too narrow, so the electrons' response may be several times too large.", "The remaining notes are on the crystal's structure and ground state.", "r²SCAN puts Cu's and Ag's filled d levels too high, so such a compound's gap is typically 0.6 to 1.1 eV too narrow, and can close."], "values": {"largest_r_pm_per_V": 3.4, "largest_n3r_pm_per_V": 74.9, "largest_n3r_over_the_permittivity_along_the_field_pm_per_V": 7.11, "of_the_largest_r": {"light_polarised": "along c", "field": "along c", "electrons_part_pm_per_V": 3.5, "ions_part_pm_per_V": -0.1, "clamped_permittivity_along_the_field": 10.5, "vibrations_that_give_most": [{"frequency_cm-1": 190, "part_pm_per_V": 1.61, "kinetic_energy": "57% on Y and 35% on Se"}, {"frequency_cm-1": 321, "part_pm_per_V": -1.56, "kinetic_energy": "87% on S"}]}, "r_pm_per_V": {"r33": 3.4, "r22": -1.03, "r51": -0.35, "r13": 0.08}, "electrons_parts_pm_per_V": {"r33": 3.5, "r22": 0.19, "r51": -1.03, "r13": -0.99}, "ions_parts_pm_per_V": {"r33": -0.1, "r22": -1.21, "r51": 0.68, "r13": 1.07}, "refractive_indices_for_light_polarised": {"across c": 2.865, "along c": 2.804}}, "structure": {"cell": {"a": 4.033, "c": 6.194}, "sites": [["Y", "1a", 0, 0, 0], ["Cu", "1b", "1/3", "2/3", 0.413], ["Se", "1c", "2/3", "1/3", 0.2867], ["S", "1b", "1/3", "2/3", 0.7812]], "relaxed_in": "r²SCAN", "starting_structure": "a calculated one, made by putting other elements into a structure from the Materials Project or the Crystallography Open Database and relaxing it with the learned potential PET-OMat"}, "ground_state": {"method": "r²SCAN", "program": "dft", "energy_above_hull_meV_per_atom": 3, "magnetic_order": "none"}, "notes_on_the_results": {"notes": ["The electrons' response keeps r²SCAN's own gap, which is about 1.5 eV on its k-mesh, though a mesh can miss the band edges. The cell is clamped, as above its acoustic resonances, so the part that a piezoelectric strain adds is left out.", "The product n³r is largest for about the same light and field as r.", "The ratio of n³r to the clamped permittivity along the field is largest for about the same light and field as r."]}, "run_times": {"this_property": ["r²SCAN DFPT Raman tensors and χ⁽²⁾ with their ground state (4 atoms, 144 k-points, 1,152-point k-mesh for the density and further k-points of its own for the field's response): 3.0 min on 16 vCPUs (Intel Xeon).", "r²SCAN DFPT Γ-point phonons, permittivity and Born charges with their ground state (4 atoms, 240 k-points, further k-points of its own for the field's response): 62 s on 4 vCPUs (Intel Xeon).", "Together these used 52 vCPU-minutes."]}}